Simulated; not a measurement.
{"formula": "C2PN3Cl4", "space_group": "Cmcm", "property": "relaxed structure and formation energy", "method": {"name": "r²SCAN+rVV10", "program": "dft", "known_error": "On crystals of molecules or chains in our tests, it missed measured formation enthalpies by 0.07 eV per atom and volumes by 3% on average. Its competing phases and elements may have used any of our builds. Put on one zero, their energies agreed within 0.13 meV per atom in nine of ten, but about one magnetic run in fifty ended in another state."}, "notes": ["A learned potential took the relaxation's first steps, and DFT finished it. No distortion of lower symmetry was looked for, except any that an order of spins or orbitals brings, so the crystal may be unstable against one.", "The hull is built from a list of measured and predicted phases of these elements, in the same method. Most of those were relaxed by a learned potential and then loosely by DFT, which in a few left the potential's cell as it was.", "The cohesive energy is relative to free atoms, and not to free molecules.", "A label such as N1 counts that element's sites, in the structure's order.", "Our list of phases has no other structure of this formula, so none was compared.", "In a crystal of molecules, the gap in r²SCAN+rVV10 was typically 35 to 45% narrower than by G₀W₀ in our tests."], "structure": {"cell": {"a": 6.929, "b": 12.792, "c": 8.566}, "sites": [["C", "8f", 0, 0.2202, 0.1181], ["P", "4c", 0, 0.0486, 0.25], ["N", "4c", 0, 0.2754, 0.25], ["N", "8f", 0, 0.1195, 0.0938], ["Cl", "8f", 0, 0.298, 0.5488], ["Cl", "8g", 0.2263, 0.9547, 0.25]], "relaxed_in": "r²SCAN+rVV10", "before_relaxation": {"source": "a calculated one from the Materials Project", "space_group": "Cmcm", "cell": {"a": 7.577, "b": 13.187, "c": 9.079}, "sites": [["C", "8f", 0, 0.2254, 0.1245], ["P", "4c", 0, 0.0579, 0.25], ["N", "4c", 0, 0.2791, 0.25], ["N", "8f", 0, 0.1265, 0.1014], ["Cl", "8f", 0, 0.3001, 0.5335], ["Cl", "8g", 0.2072, 0.9653, 0.25]]}}, "values": {"formation_energy_eV_per_atom": -0.289, "energy_above_hull_meV_per_atom": 161, "cohesive_energy_eV_per_atom": 4.15, "band_gap_eV": 3.93, "gap_is_direct": false, "least_direct_gap_eV": 3.94, "density_g_per_cm3": 2.09, "volume_Å3_per_atom": 18.98, "magnetic_order": "none", "dimensions_of_bonding": 0, "is_polar": false, "nearest_neighbours_Å": {"C–N": 1.31, "P–N": 1.62, "C–Cl": 1.74, "P–Cl": 1.98}, "neighbours": {"C": "2 N at 1.31 and 1.33 Å (131° apart) and 1 Cl at 1.74 Å", "P": "2 N at 1.62 Å (112° apart) and 2 Cl at 1.98 Å", "N1": "2 C at 1.33 Å (116° apart)", "N2": "1 C at 1.31 Å and 1 P at 1.62 Å (C–N–P 115°)", "Cl1": "1 C at 1.74 Å", "Cl2": "1 P at 1.98 Å"}, "lowest_mixture_of_other_formulas": [{"formula": "(PCl6)(P2NCl6)", "space_group": "P2_1/c", "share_of_atoms": 0.533, "formation_energy_eV_per_atom": -0.821, "structure_is_from": "the Materials Project"}, {"formula": "N2", "space_group": "P4_2/mnm", "share_of_atoms": 0.267, "formation_energy_eV_per_atom": -0.047, "structure_is_from": "the Materials Project"}, {"formula": "C", "share_of_atoms": 0.2}], "energy_above_that_mixture_meV_per_atom": 161}, "notes_on_the_results": {"notes": ["Through its 2 N and 1 Cl, C shares corners with 1 C (C–N–C 116°) and 1 P. Through its 2 N and 2 Cl, P shares corners with 2 C.", "The strongest bonds, judged by their lengths, form separate C₂PN₃Cl₄ groups, and the shortest contact between those is N–Cl at 2.98 Å.", "The formation energy is relative to graphite, black P (measured enthalpies usually start from red P or else from white P, which lies higher), N₂ molecules and Cl₂ molecules.", "No moments survive from a start with parallel spins.", "The band gap is indirect, from the zone-boundary point k = (0, 1, 0) to a point near k = (0, 1, 0.25). At their nearest, the two edges' k-points lie 0.18 Å⁻¹ apart. The least direct gap lies at the zone-boundary point k = (0, 1, 0). Here k is in the reciprocal axes of the conventional cell."]}, "run_times": {"relaxation_and_ground_state": ["r²SCAN+rVV10 single point (20 atoms, 32 k-points, spin-polarised): 24 s on 4 vCPUs (AMD EPYC).", "r²SCAN+rVV10 relaxation, 2 runs (20 atoms): 10 s (120 k-points, 2 steps) and 15 s (32 k-points, 9 steps) on 16 vCPUs (AMD EPYC).", "r²SCAN+rVV10 single point with band energies (20 atoms, 32 k-points, bands at 45 k-points): 8 s on 16 vCPUs (AMD EPYC).", "r²SCAN+rVV10 single point with band energies (20 atoms, 32 k-points, bands at 12 k-points): 14 s on 4 vCPUs (AMD EPYC).", "Together these used 11 vCPU-minutes."]}}